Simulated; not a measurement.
{"formula": "Ba2MgZn4Al3", "space_group": "P-4m2", "property": "magnetic ground state among collinear orders", "method": {"name": "r²SCAN", "program": "dft", "known_error": "On metals with no moment on V to Ni or in an f shell in our tests, it told rightly whether a magnet has a net moment or is an antiferromagnet in 4 of 7, gave moments to 7 of 18 that have no magnetic order, and made weak magnets' moments several times too large. Its competing phases and elements may have used any of our builds. Put on one zero, their energies agreed within 0.13 meV per atom in nine of ten, but about one magnetic run in fifty ended in another state."}, "notes": ["The moments are spins alone, and a site's is that within a sphere whose radius is about 0.4 of its atom's shortest bond.", "The polarisation is averaged over about 0.1 eV."], "caution": "Some of these results are doubtful; see the notes after them.", "values": {"magnetic_order": "ferromagnetic", "kind_of_order_is_decided_in_this_method": false, "net_moment_μB_per_formula_unit": 0.47, "magnetisation_T": 0.024, "site_moments_μB": {"Ba": 0.03, "Mg": 0.04}, "spin_polarisation_at_fermi_level_percent": 5, "list_of_orders": [{"order": "parallel spins", "energy_meV_per_magnetic_atom": 0}, {"order": "no moments", "energy_meV_per_magnetic_atom": 6.8}]}, "structure": {"cell": {"a": 4.594, "c": 11.028}, "sites": [["Ba", "2g", 0, 0.5, 0.2592], ["Mg", "1a", 0, 0, 0], ["Zn", "1c", 0.5, 0.5, 0.5], ["Zn", "1d", 0, 0, 0.5], ["Zn", "2g", 0, 0.5, 0.8654], ["Al", "1b", 0.5, 0.5, 0], ["Al", "2g", 0, 0.5, 0.6213]], "relaxed_in": "r²SCAN", "starting_structure": "a calculated one from the Alexandria database"}, "ground_state": {"method": "r²SCAN", "program": "dft", "energy_above_hull_meV_per_atom": 35}, "notes_on_the_results": {"notes": ["By their coarse meshes of k-points, the list's energies can be several meV off.", "The magnetic order is undecided, since no order with opposed spins was tried. The values are for parallel spins. DFT often gives a metal weak moments that the real one lacks, so this one's may not be real.", "This is the lowest state found from two collinear starts. The list's distances and energies, per magnetic atom, are from rougher runs with fewer k-points, on the structure relaxed from parallel spins. With the full k-points, and relaxed only where that promised a gain, the best other state lies 6.3 meV per magnetic atom higher. Most of the moment lies outside the spheres of the atoms that count as magnetic, so these energies aren't couplings between those atoms' spins. The atoms that count as magnetic here are half of the Zn."]}}